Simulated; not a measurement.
{"material": "amorphous Hf₅₇Al₄₃ oxynitride with 11% N", "family": "amorphous high-κ oxides", "design": {"base": "Hf", "second": "Al", "second_percent": 43, "third": null, "third_percent": 0, "fourth": null, "fourth_percent": 0, "nitrogen": 11}, "nominal_atomic_percent": {"Al": 15.97, "Hf": 21.17, "N": 6.91, "O": 55.94}, "method": "One cell of this glass, which learned potentials quenched from the melt and DFT then relaxed. One cell's values scatter about the glass's. Springs kept the hot anions from pairing. So fast a quench leaves more disorder than a real glass has, and the composition may really crystallise or unmix. VASP then calculated the cells in r²SCAN+rVV10 at one k-point, without spin. A cell counts as relaxed if no force is over 0.15 eV/Å. A learned potential proposes how the ions follow a strain or a field, and directions in which it slides are pinned. That can leave one cell's modulus a fifth too high. The moduli are Voigt's averages, an upper bound. Neighbours are counted within 1.32 times the cation's usual distance to its three nearest anions, and their means are over the cations. The mean bond length averages each kind of bond's median. The formation energy is from the elements' crystals and molecules, whose runs had their own cutoff and k-meshes, with no correction. The electrons' responses are plain r²SCAN's. The spectrum is of independent electrons on a finer mesh, with the empty bands raised by HSE06's shift. Tauc's line is fitted where α is 30,000 to 200,000 per cm, and no gap is given where it ends well below the cells' lowest transitions. The index is at 633 nm, from ε∞ in a finite field, with that spectrum's dispersion.", "check_against_measurements": {"summary": "Against measurements on dense films and bulk glasses of oxides and oxynitrides, this method's mean error, and its root-mean-square error in a change, were: density 1% low and 5% (45 cases); Young's modulus 18% low and 21% (29 cases); index 1% high and 3% (34 cases); dielectric constant κ 3% low and 37% (76 cases); Tauc gap 13% low and 23% (31 cases, and 1 with no value). Over amorphous materials of all sorts, they were 1% high and 2% for 50 bond lengths, and 1% high and 13% for 53 coordination numbers. No formation energy or thermal conductivity was compared.", "properties": {"density": {"bar": "met", "least_change_taken_as_resolved": "12%"}, "Young's modulus": {"bar": "missed, with an error in a change of 21% (23% among films), against a bar of 11% and 64% for predicting no change", "least_change_taken_as_resolved": "26%"}, "refractive index": {"bar": "missed, with an error in a change of 4.1% among films, against a bar of 3.5% and 19% for predicting no change", "least_change_taken_as_resolved": "7%"}, "dielectric constant κ": {"bar": "missed, with an error in a change of 37% (45% among films), against a bar of 15% and 90% for predicting no change", "least_change_taken_as_resolved": "57%"}, "Tauc gap": {"bar": "missed, with an error in a change of 23%, against a bar of 9% and 39% for predicting no change", "least_change_taken_as_resolved": "26%"}, "mean bond length": {"bar": "missed, with an error in a change of 2.7% among films, against a bar of 2% and 22% for predicting no change", "least_change_taken_as_resolved": "4%"}, "mean coordination number": {"bar": "missed, with an error in a change of 13% (15% among films), against a bar of 10% and 69% for predicting no change", "least_change_taken_as_resolved": "17%"}}}, "atoms_in_the_cell": {"Al": 16, "Hf": 20, "N": 6, "O": 55}, "density_g_per_cm3": 7.076, "youngs_modulus_gpa": 171.187, "mean_coordination": 5.583, "mean_bond_length_angstrom": 2.008, "formation_energy_ev_per_atom": -3.286, "static_dielectric_constant": 13.068, "refractive_index": 1.979, "tauc_gap_ev": 4.724, "bulk_modulus_gpa": 134.489, "shear_modulus_gpa": 66.462, "electronic_dielectric_constant": 3.801, "hse06_gap_between_levels_at_gamma_ev": 4.334, "failures": [], "structure_from_the_learned_potential": {"cubic_cell_side_angstrom": 10.54, "positions_angstrom": {"Al": [[6.49, 7.855, 0.751], [3.718, 0.376, 8.514], [6.459, 6.193, 3.327], [8.969, 5.741, 2.186], [8.354, 10.275, 1.309], [1.658, 2.034, 3.817], [2.94, 7.371, 6.966], [0.888, 9.149, 6.726], [9.194, 0.697, 3.768], [6.162, 10.453, 7.536], [8.059, 5.582, 5.555], [2.908, 0.479, 1.025], [5.559, 8.23, 5.05], [2.111, 8.759, 9.756], [7.181, 4.495, 8.143], [0.978, 6.058, 10.192]], "Hf": [[4.437, 3.472, 1.995], [7.356, 3.195, 3.037], [9.684, 10.231, 9.158], [5.664, 2.041, 9.913], [4.657, 1.501, 5.491], [0.374, 4.872, 7.04], [1.003, 1.738, 6.603], [8.218, 2.014, 6.38], [8.753, 6.894, 9.408], [2.823, 9.866, 3.96], [4.133, 5.707, 10.043], [0.813, 7.023, 4.59], [2.564, 2.889, 9.331], [2.864, 4.564, 4.952], [8.4, 3.09, 0.067], [3.378, 7.272, 2.142], [0.118, 8.337, 1.507], [8.558, 9.223, 6.486], [5.859, 7.17, 7.746], [5.597, 0.173, 2.602]], "N": [[6.686, 2.957, 1.023], [1.905, 5.981, 6.242], [1.933, 7.401, 0.453], [6.542, 8.829, 6.709], [4.893, 9.985, 4.38], [10.448, 0.05, 7.203]], "O": [[7.217, 2.763, 8.809], [5.606, 5.198, 8.643], [2.463, 6.118, 3.647], [8.31, 4.854, 9.557], [9.838, 5.713, 5.554], [7.382, 6.646, 1.778], [3.761, 9.514, 2.061], [8.014, 0.206, 7.874], [4.839, 7.301, 0.617], [2.221, 4.908, 9.788], [1.693, 3.467, 7.617], [0.682, 9.652, 10.393], [7.74, 0.95, 2.57], [8.841, 0.998, 0.016], [4.515, 7.207, 6.117], [1.815, 8.422, 8.037], [4.541, 1.333, 1.212], [0.047, 6.003, 8.664], [5.636, 0.173, 9.219], [2.869, 3.246, 3.199], [3.248, 10.051, 10.012], [2.091, 1.07, 8.169], [7.743, 6.239, 7.466], [7.512, 4.033, 6.404], [9.684, 9.924, 2.487], [3.909, 7.151, 8.555], [4.366, 10.465, 6.98], [6.841, 7.593, 9.565], [0.23, 1.155, 4.437], [2.004, 1.859, 0.308], [6.712, 9.466, 1.436], [8.542, 2.445, 4.449], [10.081, 6.885, 2.975], [10.22, 8.349, 5.66], [9.087, 3.983, 1.737], [1.604, 8.427, 3.036], [2.61, 1.076, 5.181], [5.541, 2.039, 3.591], [8.024, 5.101, 3.705], [8.318, 0.102, 5.171], [6.303, 1.458, 6.554], [8.899, 8.781, 0.259], [4.236, 2.144, 8.515], [5.087, 7.39, 3.381], [9.96, 6.393, 0.569], [9.876, 2.9, 7.135], [5.702, 4.558, 3.15], [2.127, 0.733, 2.656], [4.314, 3.603, 10.438], [4.221, 3.416, 5.745], [2.198, 8.628, 5.575], [6.97, 6.923, 4.929], [9.37, 8.422, 8.27], [3.743, 5.33, 1.529], [1.254, 3.405, 5.095]]}}, "structure_relaxed_by_dft": {"cubic_cell_side_angstrom": 10.523, "positions_angstrom": {"Al": [[6.476, 7.842, 0.737], [3.713, 0.361, 8.506], [6.443, 6.186, 3.322], [8.946, 5.73, 2.174], [8.336, 10.259, 1.306], [1.658, 2.06, 3.82], [2.938, 7.36, 6.951], [0.89, 9.131, 6.718], [9.178, 0.714, 3.759], [6.153, 10.427, 7.526], [8.046, 5.567, 5.54], [2.895, 0.479, 1.03], [5.546, 8.23, 5.041], [2.106, 8.742, 9.745], [7.176, 4.473, 8.129], [0.968, 6.042, 10.167]], "Hf": [[4.429, 3.475, 1.974], [7.319, 3.198, 3.047], [9.67, 10.216, 9.138], [5.656, 2.022, 9.905], [4.656, 1.498, 5.489], [0.363, 4.847, 7.013], [1.014, 1.734, 6.594], [8.212, 1.987, 6.377], [8.74, 6.883, 9.384], [2.801, 9.857, 3.961], [4.125, 5.695, 10.021], [0.806, 7.0, 4.582], [2.572, 2.887, 9.308], [2.894, 4.573, 4.948], [8.382, 3.09, 0.078], [3.371, 7.264, 2.137], [0.111, 8.324, 1.513], [8.55, 9.189, 6.468], [5.854, 7.145, 7.722], [5.583, 0.17, 2.59]], "N": [[6.659, 2.973, 1.036], [1.896, 5.97, 6.235], [1.924, 7.384, 0.457], [6.527, 8.812, 6.688], [4.882, 9.983, 4.378], [10.424, 0.052, 7.178]], "O": [[7.209, 2.749, 8.805], [5.608, 5.187, 8.624], [2.465, 6.115, 3.636], [8.293, 4.845, 9.544], [9.824, 5.696, 5.52], [7.362, 6.632, 1.765], [3.742, 9.51, 2.065], [7.999, 0.187, 7.86], [4.829, 7.289, 0.612], [2.214, 4.899, 9.776], [1.696, 3.465, 7.603], [0.683, 9.639, 10.381], [7.719, 0.951, 2.562], [8.819, 0.993, 0.016], [4.506, 7.185, 6.097], [1.815, 8.403, 8.027], [4.532, 1.332, 1.197], [0.042, 5.983, 8.638], [5.625, 0.152, 9.207], [2.875, 3.253, 3.211], [3.241, 10.033, 10.007], [2.087, 1.064, 8.168], [7.746, 6.221, 7.442], [7.505, 4.015, 6.391], [9.666, 9.917, 2.485], [3.905, 7.133, 8.536], [4.358, 10.441, 6.968], [6.829, 7.59, 9.533], [0.234, 1.168, 4.439], [2.006, 1.869, 0.312], [6.702, 9.447, 1.436], [8.521, 2.432, 4.441], [10.057, 6.869, 2.965], [10.216, 8.336, 5.64], [9.077, 3.971, 1.738], [1.588, 8.421, 3.034], [2.609, 1.09, 5.182], [5.519, 2.035, 3.576], [8.0, 5.096, 3.692], [8.312, 0.091, 5.158], [6.298, 1.449, 6.551], [8.879, 8.766, 0.259], [4.24, 2.123, 8.496], [5.079, 7.392, 3.373], [9.937, 6.376, 0.561], [9.86, 2.887, 7.14], [5.662, 4.561, 3.175], [2.132, 0.757, 2.663], [4.316, 3.599, 10.4], [4.248, 3.426, 5.75], [2.203, 8.615, 5.571], [6.963, 6.916, 4.919], [9.375, 8.404, 8.245], [3.737, 5.323, 1.521], [1.264, 3.419, 5.105]]}}, "run_times": ["melt and quench on the learned potential PET-MAD-S 1.6 (with VASP's single points, to correct its pressure), 6 runs (97 to 102 atoms): 6,469 to 7,012 s each on 4 vCPUs (AMD EPYC).", "r²SCAN+rVV10 relaxation in VASP, 6 runs (97 to 102 atoms): 295 to 890 s each on 16 vCPUs (AMD EPYC, Intel Xeon).", "r²SCAN response to a field in VASP, 4 runs (97 to 102 atoms): 1,087 to 1,523 s each on 16 vCPUs (AMD EPYC).", "r²SCAN+rVV10 force constants in VASP, 4 runs (97 to 102 atoms): 485 to 710 s each on 16 vCPUs (AMD EPYC, Intel Xeon).", "r²SCAN+rVV10 elastic constants in VASP, 6 runs (97 to 102 atoms): 657 to 1,324 s each on 16 vCPUs (AMD EPYC, Intel Xeon).", "HSE06 levels in VASP, 4 runs (97 to 102 atoms): 147 to 288 s each on 16 vCPUs (AMD EPYC, Intel Xeon).", "r²SCAN optical spectrum in VASP, 4 runs (97 to 102 atoms): 549 to 715 s each on 16 vCPUs (AMD EPYC, Intel Xeon)."]}